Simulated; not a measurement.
{"formula": "K3(CO3)F", "space_group": "R-3c", "property": "point defect", "of": {"defect": "F on O's site"}, "method": {"name": "HSE06 supercell at one k-point, with the atoms held where r²SCAN left them after a search in PBEsol, and corrected for its size", "program": "VASP 6.6.1, with our DFT code for the band gap and the permittivities, and pydefect 0.10.1 for the correction"}, "notes": ["Charges from +1 to −1 were calculated, in a supercell of 64 atoms whose images lie 10.1 Å apart. There, at one mean-value k-point, away from Γ, VASP relaxed ten defect structures with PBEsol, and then, with r²SCAN, the best at each charge that the defect held. A relaxation stops, often at its first step in the second functional, once it is predicted to gain under 4 meV more in the first or 8 meV in the second, and that gain is counted. One that runs out of steps may have up to 50 meV left. The size correction (after Kumagai and Oba) uses a static permittivity of 6.0 to 6.6 by axis.", "Only the nearest neighbours are listed, so longer bonds may be left out.", "The remaining notes are on the crystal's structure and ground state.", "The gap in r²SCAN is typically 20 to 30% too narrow, by our tests."], "caution": "Some of these results are doubtful; see the notes after them.", "values": {"host_band_gap_eV": 5.87, "stable_charges": [1, 0, -1], "transition_levels": [{"charges": "+1/0", "above_valence_band_eV": 3.08, "below_conduction_band_eV": 2.79}, {"charges": "0/-1", "above_valence_band_eV": 3.63, "below_conduction_band_eV": 2.24}]}, "structure": {"cell": {"a": 7.421, "c": 16.106}, "sites": [["K", "18e", 0.4305, 0, 0.25], ["C", "6a", 0, 0, 0.25], ["O", "18e", 0.8254, 0, 0.25], ["F", "6b", 0, 0, 0]], "relaxed_in": "r²SCAN", "starting_structure": "a measured one from the Crystallography Open Database"}, "ground_state": {"method": "r²SCAN", "program": "our DFT code", "energy_above_hull_meV_per_atom": 3, "magnetic_order": "none"}, "notes_on_the_results": {"notes": ["VASP then ran HSE06 on three of the defect's structures and on the perfect cell, with the atoms held. Those are the states that were stable in r²SCAN or might become so, and the hybrid hasn't tested any other charge. The valence-band top is the perfect cell's highest level, moved by r²SCAN's step from its k-point to the true top, and the gap of 5.9 eV is HSE06's by our DFT code.", "As the Fermi level rises through the gap, the defect's charge goes from +1 to 0, then −1. (+1/0) lies 3.08 eV above the valence-band top and 2.79 eV below the conduction-band bottom. (0/−1) lies 3.63 eV above the valence-band top and 2.24 eV below the conduction-band bottom.", "Counting from the valence-band top, the study from r²SCAN's energies, in the same gap, has (+1/0) at 2.82 eV; (0/−1) at 3.61 eV.", "At a charge of +1, it has 1 C at 1.48 Å, where O had 1 C at 1.30 Å. At a charge of 0, with one unpaired electron and 89% of the atoms' spin on one C and two O, it has 1 C at 2.35 Å, 5 K at 2.54 to 2.73 Å and 2 O at 2.84 Å, where O had 1 C at 1.30 Å, 2 O at 2.24 Å and 3 K at 2.78 to 2.87 Å, and lies 0.5 Å off the site. At a charge of −1, it has 5 K at 2.46 to 2.75 Å and 1 C at 2.70 Å, where O had 1 C at 1.30 Å and 1 K at 2.87 Å, and lies 0.8 Å off the site, and one C atom has moved 0.8 Å away from the defect's site.", "HSE06 often makes so wide a gap too narrow, by a few tenths of an eV or, in the widest, by over 2 eV, so levels may lie further from one edge or both than is given, and one just inside the true gap may be missed."], "on_the_method": {"known_error": "This sort of defect wasn't checked systematically, but donors' levels deeper than 0.1 eV were 0.3 eV from measured ones on average, and anion vacancies' 0.5 eV."}}, "run_times": {"this_property": ["Our DFT code, r²SCAN single point (16 atoms, 50 k-points): 9 s on 4 vCPUs (AMD EPYC).", "Our DFT code, HSE06 single point (16 atoms, 3×3×3 k-mesh): 16 s on 16 vCPUs (AMD EPYC).", "Our DFT code, r²SCAN single point with band energies (16 atoms, 80 k-points, bands at 4 k-points): 12 s on 4 vCPUs (AMD EPYC).", "Our DFT code, r²SCAN DFPT Γ-point phonons, permittivity and Born charges with their ground state (16 atoms, 50 k-points, further k-points of its own for the field's response): 29 s on 16 vCPUs (AMD EPYC).", "pydefect, finite-size charge corrections, 11 runs: 2 to 3 s each on 4 vCPUs, summing to 26 s.", "Its runs, timed or not, include those on the perfect crystal, and the semilocal search for the defect's structures."]}}